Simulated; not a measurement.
{"formula": "CsCoPuCl6", "space_group": "C2", "property": "orbital make-up of the electronic states", "method": {"name": "r²SCAN+U (U = 2.3 eV on Co and 1 eV on Pu), with Löwdin's projections of the states", "program": "our DFT code", "known_error": "We haven't tested it with a U on an f shell, and without a U another choice of orbitals often changes a share by 10 to 60% of itself, and typically moves a centre by 0.1 eV, or by 0.3 for an early metal's d and 0.7 for a metal's p."}, "notes": ["Our DFT code projects the states on free atoms' orbitals, made orthogonal by Löwdin's method, and our own script averages over energy, so counts and shares are approximate.", "A shell's centre is the mean energy of the middle 80% of its filled states, over all its element's atoms, and its marks are the means around their 10% and 90% points. Its count includes its share of the bonds, so a formally empty shell has one too.", "Energies are from the valence-band top, and states are counted down to −12 eV, or −17 for Cs 5p, Pu 6d and Cl 3p. A shell may have gaps between its marks, so its centre is a mean and needn't be a level. Weight in a distant band can pull a mark far out, and the centre too.", "The U lowers the filled states of the shell that it acts on and raises the empty ones, so these figures depend on its size.", "In reality the 5f states of Pu are much changed by spin–orbit coupling and by correlation, which are left out, so their figures are only a rough guide.", "The shares of the highest filled and the lowest empty state are means over any states that are degenerate with them. Those within 0.3 eV can differ, since a flatter band nearby can outweigh that state.", "The rest of the states lies in shells that aren't named, such as most elements' outer s, or in no orbital, as between the atoms. Most metals' empty p shells aren't projected on, so their neighbours' counts and shares take in part of that weight.", "The empty d shell of Cs isn't projected on, so the other atoms' shares take in part of that weight.", "The d shell of Pu is wide enough to take in part of the neighbours' states, so its weight in the filled states can be too high.", "These states are calculated without spin–orbit coupling, which would split Cs 5p.", "The remaining notes are on the crystal's structure and ground state.", "The crystal's structure is within 0.1 Å of space group P312.", "In our tests on five chlorides and bromides, the gap in r²SCAN with a U was up to 1.5 eV too narrow.", "With spin–orbit coupling a gap in r²SCAN+U is usually too narrow, so it needn't be nearer the real one than the gap without.", "r²SCAN+U can choose the wrong magnetic order, or give one to a crystal that really has none.", "With a U, an order of the d orbitals can distort a crystal far more than it really does."], "caution": "The crystal's structure or ground state is in some doubt; see the notes after the results.", "structure": {"cell": {"a": 6.772, "b": 11.832, "c": 7.763, "beta": 90.22}, "sites": [["Cs", "2a", 0, 0, 0], ["Co", "2b", 0, 0.3341, 0.5], ["Pu", "2b", 0, 0.6654, 0.5], ["Cl", "4c", 0.1263, 0.4864, 0.3095], ["Cl", "4c", 0.1593, 0.193, 0.3111], ["Cl", "4c", 0.2023, 0.8234, 0.3141]], "relaxed_in": "r²SCAN+U (U = 2.3 eV on Co and 1 eV on Pu)", "starting_structure": "a calculated one from the Alexandria database"}, "values": {"filled_shells": {"Cs 5p": {"electrons_per_atom": 6.0, "centre_eV": -7.53, "lower_mark_eV": -7.6, "upper_mark_eV": -7.4}, "Co 3d": {"electrons_per_atom": 7.2, "centre_eV": -3.97, "lower_mark_eV": -5.6, "upper_mark_eV": -1.6}, "Pu 6d": {"electrons_per_atom": 1.7, "centre_eV": null, "lower_mark_eV": null, "upper_mark_eV": -2.3}, "Pu 5f": {"electrons_per_atom": 5.2, "centre_eV": -0.57, "lower_mark_eV": -2.2, "upper_mark_eV": 0.0}, "Cl 3p": {"electrons_per_atom": 5.5, "centre_eV": -2.79, "lower_mark_eV": -4.2, "upper_mark_eV": -1.8}}, "shares_within_0.3_eV_of_the_valence_band_top_percent": {"Pu 5f": 93, "Cl 3p": 6, "the rest": 1}, "shares_within_0.3_eV_of_the_conduction_band_bottom_percent": {"Pu 5f": 61, "Co 3d": 32, "Cl 3p": 5, "the rest": 2}, "shares_of_the_highest_filled_state_percent": {"Pu 5f": 98, "Cl 3p": 2, "the rest": 1}, "shares_of_the_lowest_empty_state_percent": {"Pu 5f": 93, "Cl 3p": 4, "Pu 6d": 1, "Co 3d": 1, "the rest": 1}, "other_spins_edge_below_the_valence_band_top_eV": 1.44, "other_spins_edge_above_the_conduction_band_bottom_eV": 1.69, "top_and_bottom_have_opposite_spins": false}, "ground_state": {"method": "r²SCAN+U", "program": "our DFT code", "energy_above_hull_meV_per_atom": 38, "magnetic_order": "ferrimagnetic", "kind_of_order_is_decided_in_this_method": false}, "repeats": [{"of": "the analysis of the shells", "report": ["Where the record gives no value, any figure that this repeat has for it isn't a value either.", "Our own script projected VASP's r²SCAN+U states of our DFT code's structure on free atoms' orbitals, made orthogonal by Löwdin's method, so counts and shares are approximate.", "VASP can't search for the lowest filling of the d and f orbitals, so it was started from the one that our DFT code found, and kept that.", "Filled states per atom, of the shells that this analysis covers, with their centre, and in brackets their mean energies around the 10% and the 90% mark: Cs 5p, 6.0 electrons at −7.75 eV (−7.79 to −7.64); Co 3d, 7.2 electrons at −3.75 eV (−5.53 to −1.55); Pu 6d, 1.8 electrons at −6.31 eV (−15.30 to −2.56); Pu 5f, 5.2 electrons at −0.57 eV (−2.19 to −0.03); Cl 3p, 5.5 electrons at −3.02 eV (−4.39 to −2.04).", "Energies are from the valence-band top, and states are counted down to −12 eV, or −17 for Cs 5p, Pu 6d and Cl 3p. A shell may have gaps between its marks, and a little weight in a distant band can pull either one far out. The d shell of Pu is wide enough to take in part of its neighbours' states, so its count can be too high.", "The highest energy at which Cs 5p holds most of the states is −7.65 eV, and the next band begins 2.05 eV above that.", "In reality the 5f states of Pu are much changed by spin–orbit coupling and by correlation, which are left out, so their figures are only a rough guide.", "VASP's U acts on other orbitals than our DFT code's. In our tests on eleven crystals it gave the metal's d states 1 to 9 percentage points more of the valence edge, and in one the lowest empty state was another band's. It put the d states' centre up to 0.4 eV higher in the five where that was compared, and in two of those the anion's p centre 0.3 to 0.6 eV lower."]}, {"of": "the analysis of the band edges", "report": ["Where the record gives no value, any figure that this repeat has for it isn't a value either.", "Our own script projected VASP's r²SCAN+U states of our DFT code's structure on free atoms' orbitals, made orthogonal by Löwdin's method, so counts and shares are approximate.", "VASP can't search for the lowest filling of the d and f orbitals, so it was started from the one that our DFT code found, and kept that.", "States within 0.3 eV of the valence-band top: 94% Pu 5f and 5% Cl 3p. The highest filled state itself is 98% Pu 5f and 1% Cl 3p.", "States within 0.3 eV of the conduction-band bottom: 61% Pu 5f, 32% Co 3d, 5% Cl 3p and 1% Pu 6d. The lowest empty state itself is 67% Pu 5f, 27% Co 3d and 4% Cl 3p.", "The analysis covers only Co 3d, Pu 6d, Pu 5f and Cl 3p, so any other shell, such as the s of Cs, Co and Pu, counts among the other orbitals, however large its part.", "The other spin's edge lies 1.64 eV below the top and 1.74 eV above the bottom. The top and the bottom have the same spin.", "In reality the 5f states of Pu are much changed by spin–orbit coupling and by correlation, which are left out, so their figures are only a rough guide.", "VASP's U acts on other orbitals than our DFT code's. In our tests on eleven crystals it gave the metal's d states 1 to 9 percentage points more of the valence edge, and in one the lowest empty state was another band's. It put the d states' centre up to 0.4 eV higher in the five where that was compared, and in two of those the anion's p centre 0.3 to 0.6 eV lower."]}], "notes_on_the_results": {"notes": ["Part of Pu 6d lies far down, among the s bands, which pull its lower mark down to −15.1 eV, and can pull its centre too, which comes out at −6.11 eV, so neither is given as a value.", "The highest energy at which Cs 5p holds most of the states is −7.47 eV, and the next band begins 1.80 eV above that.", "The remaining notes are on the crystal's structure and ground state.", "The crystal's relaxation began in space group P312 with 9 atoms in the primitive cell, and didn't keep that symmetry.", "The ground state's moments on plutonium are the spins alone, without the orbital moments that spin–orbit coupling brings. The real moments on plutonium, and their order, may be quite different, or they may vanish.", "The magnetic order is undecided, since the lowest states are too close to rank with confidence.", "The electrons with a U may settle in several states, and this is the lowest that a search found in this cell."]}, "run_times": {"this_property": ["Our DFT code, r²SCAN+U single point with density of states (9 atoms, 100 k-points, 700-point k-mesh for the density of states, spin-polarised): 1.7 min on 16 vCPUs (Intel Xeon)."]}}